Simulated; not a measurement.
{"step": "CHOH* → CH* + OH*", "face": "Rh(100)", "about": "Part of a network of reactions for the thermal atomic layer deposition of Rh on itself. The slab was cut from the crystal at rev-vdW-DF2's lattice (a = 3.811 Å), and is 7.6 Å thick, with its lowest 60% of atoms held. In rev-vdW-DF2 its surface energy is 14% above that of the lowest face that was tried, (111). In rev-vdW-DF2's tests of this slab with Cl, CO and an adatom, a finer k-mesh than the energies' moved an energy of adsorption by up to 0.01 eV (0.6%), a wider cell (where the site was the same) by 0.007 eV (0.4%), and more held layers by 0.02 eV (1.1%), where the percentages are of those energies' mean size.", "method": "Plane-wave PAW DFT in our DFT code. rev-vdW-DF2 made the structures and vibrations, from starts that learned potentials proposed, and r²SCAN+rVV10, optB88-vdW and RPBE are single points on those structures. optB88-vdW is close kin to rev-vdW-DF2, so their agreement shows little, and RPBE has no dispersion, so it binds large fragments too weakly. A star marks what is adsorbed. Each fragment is alone in its cell on a clean face, where a film that grows is crowded and rough. Energies are electronic, with no zero-point energy unless they say so. The slab is Rh80, with its lowest 48 atoms held, in a cell of 1.16 nm² by 25 Å, with a dipole correction. Its k-mesh is 2×2 shifted for structures and 3×3 for energies, which are extrapolated from a Gaussian smearing of 0.2 eV. Each energy had a search for lower electronic states. rev-vdW-DF2's also tested for a magnet, and the other methods have spin only where it found one. Wavenumbers are with the slab held still, so by the reduced mass the stretch of a bond to one of its atoms is too low, by up to about half where that atom is much the lighter. Reactants and products are each at their lowest found, and apart, from runs that aren't among those timed here. Atoms count as bonded within 1.22 times the sum of their covalent radii plus 0.1 Å, and hollows of different stacking aren't told apart.", "search": "The learned potential PET-MAD began 18 scans and 40 guesses with the bonds half made, and refined the lowest, which it also tried at 24 other places. Another learned potential climbed from 32 copies of the lowest tops. DFT tried 2 of the lowest paths, and a lower one may exist. Moves between sites and conformers are taken to be faster than the step. One calculator jumped between all these structures, which is the likely cause of any warning on its trajectory's energy.", "known_errors": ["Against 15 barriers of small molecules on Ru, Rh, Ir and NiAl, derived from measurements (three are those of functionals that match molecular beams, one of them RPBE), the mean absolute error was 0.41 eV (46% of the mean size) in rev-vdW-DF2, 0.50 (55%) in r²SCAN+rVV10, 0.35 (39%) in optB88-vdW and 0.16 (18%) in RPBE. On average rev-vdW-DF2 put the 7 from the gas 0.56 eV (77%) too low, the 5 splittings on the surface 0.29 eV (31%) too low and the 3 recombinations 0.28 eV (22%) too high. In rev-vdW-DF2, 29 differences between them of over 0.2 eV (0.87 on average) were 58% off, and 86% had the right sign. So rev-vdW-DF2 missed our pass mark (0.2 eV and 25%, with differences under 50% off and 85% right in sign). RPBE met it. Trends between faces are barely tested. No measured case had a halogen, a precursor or a large ligand, or was on Mo or a silicide.", "A random 162 steps were searched again on PET-MAD alone, about three times as hard and from another seed. In rev-vdW-DF2 its top was over 0.1 eV lower (about 14% of a typical barrier) in 24, and that much higher in 11. Only 10 of the lower ones were converged saddles that lead to the products, and those were at most 0.5 eV lower.", "As a test of the program alone, VASP made r²SCAN+rVV10 single points on the same structures for 1099 steps of smaller fragments without spin. Its barriers differed from our DFT code's by a mean 0.004 eV (0.6% of their mean size), and by at most 0.03."], "outcome": "The top is a saddle that was converged on DFT's forces, with a negative curvature along its mode. DFT relaxations from its two sides gave the structures before and after it. Those could stop at 0.05 eV/Å, so either may be a shelf and no true minimum.", "top_above_the_reactants_eV": {"rev-vdW-DF2": 0.44, "r²SCAN+rVV10": 0.34, "optB88-vdW": 0.41, "RPBE": 0.64, "range": "0.30 eV, 66% of their mean size (0.10 eV without RPBE)"}, "reaction_energy_eV": {"rev-vdW-DF2": -0.92, "r²SCAN+rVV10": -1.12, "optB88-vdW": -0.88, "RPBE": -0.76, "range": "0.36 eV, 39% of their mean size (0.24 eV without RPBE)", "signs": "agree"}, "rates": {"about": "By transition-state theory, at kT/h over the highest in free energy of the top and the two sides, with no tunnelling, diffusion or count of equivalent paths. Where two fragments meet, a constant is per site, and is to be multiplied by both coverages. The adsorbate's atoms vibrate harmonically on a rigid slab, with imaginary modes and those under 50 cm⁻¹ raised to that, which understates the entropy of what is loosely bound.", "°C": [200, 300, 400], "forward": {"rev-vdW-DF2_zero_point_change_to_the_top_eV": -0.06, "rev-vdW-DF2_prefactor_over_the_top_at_300_°C_per_s": "2.1e+12", "log10_rate_constant_per_s": {"rev-vdW-DF2": [8.2, 9.0, 9.5], "r²SCAN+rVV10": [9.3, 9.8, 10.2], "optB88-vdW": [8.5, 9.2, 9.7], "RPBE": [6.0, 7.2, 8.0], "range": [3.3, 2.6, 2.2], "range_without_RPBE": [1.1, 0.8, 0.7]}}, "backward": {"rev-vdW-DF2_zero_point_change_to_the_top_eV": 0.01, "rev-vdW-DF2_prefactor_over_the_top_at_300_°C_per_s": "3.7e+12", "log10_rate_constant_per_s": {"rev-vdW-DF2": [-2.0, 0.5, 2.3], "r²SCAN+rVV10": [-3.1, -0.3, 1.6], "optB88-vdW": [-1.3, 1.1, 2.8], "RPBE": [-2.4, 0.2, 2.1], "range": [1.8, 1.4, 1.2], "range_without_RPBE": [1.8, 1.4, 1.2]}}}, "in_rev-vdW-DF2": {"apart": {"CHOH*": "C to 2 Rh", "CH*": "C to 4 Rh", "OH*": "O to 2 Rh"}, "along_the_path": {"before": {"eV_against_the_top_on_the_structures_mesh": -0.27, "parting_C1–O3_Å": 1.45, "bonded": "C to 2 Rh"}, "top": {"eV_against_the_top_on_the_structures_mesh": 0.0, "parting_C1–O3_Å": 1.88, "bonded": "C to 2 Rh; O to 2 Rh"}, "after": {"eV_against_the_top_on_the_structures_mesh": -1.37, "parting_C1–O3_Å": 4.07, "bonded": "C to 4 Rh; O to 2 Rh"}}, "at_the_top": {"bonds_to_the_slab_Å": {"C1–Rh(s)": [1.93, 1.93], "O3–Rh(s)": [2.15, 2.15]}, "own_bonds_Å": {"C1–H2": 1.1, "O3–H4": 0.98}, "bader_charge_e": -0.44, "bader_charges_e": {"C1": -0.12, "H2": 0.09, "O3": -0.97, "H4": 0.56}, "work_function_eV": {"clean": 5.37, "with_it": 4.83}, "d_band_centre_of_the_bonded_atoms_when_clean_eV": -1.69, "largest_move_of_a_slab_atom_Å": 0.12, "wavenumbers_cm-1": "387i 216 269 355 458 549 579 692 722 939 2992 3568", "structure_Å": "C1 0.00 0.00 1.44; H2 0.00 -0.19 2.53; O3 0.00 1.87 1.59; H4 0.00 2.29 2.48; Rh(s) -1.35 -0.36 0.12; Rh(s) 1.35 -0.36 0.12; Rh(s) -1.42 2.37 0.06; Rh(s) 1.42 2.37 0.06"}}, "run_times": ["a search for a fragment's poses with the learned potential PET-MAD (84 atoms): 288 s on 16 vCPUs (Intel Xeon).", "a search for a step's saddles with the learned potential PET-MAD (84 atoms): 1,488 s on 16 vCPUs (Intel Xeon).", "rev-vdW-DF2 search for a saddle and its ends in our DFT code, with the learned potential PET-MAD choosing the steps (84 atoms): 990 s on 16 vCPUs (Intel Xeon).", "rev-vdW-DF2 relaxation of a slab in our DFT code (80 atoms): 67 s on 16 vCPUs (Intel Xeon).", "rev-vdW-DF2 single point on a slab in our DFT code, with a search for lower electronic states, 3 runs (80 to 84 atoms): 36 to 509 s each on 16 vCPUs (AMD EPYC, Intel Xeon).", "r²SCAN+rVV10 single point on a slab in our DFT code, with a search for lower electronic states, 2 runs (80 to 84 atoms): 157 to 285 s each on 16 vCPUs (AMD EPYC, Intel Xeon).", "optB88-vdW single point on a slab in our DFT code, with a search for lower electronic states, 2 runs (80 to 84 atoms): 52 to 129 s each on 16 vCPUs (AMD EPYC, Intel Xeon).", "RPBE single point on a slab in our DFT code, with a search for lower electronic states, 2 runs (80 to 84 atoms): 99 to 153 s each on 16 vCPUs (Intel Xeon).", "searches for saddles and their ends with a learned potential, and not DFT (84 atoms): 27 s on one shared H100.", "rev-vdW-DF2 force constants of an adsorbate by finite differences in our DFT code (84 atoms): 626 s on 16 vCPUs (AMD EPYC)."]}